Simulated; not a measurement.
{"formula": "Y2Fe14B", "space_group": "P4_2/mnm", "property": "a calculation that gave no result", "of": "the elastic constants, and the bulk, shear and Young's moduli, in a hybrid", "method": {"name": "small strains in a hybrid, starting from the crystal as relaxed in PBE0", "program": "dft", "in_general": "The crystal is strained slightly along each independent direction, in the hybrid that relaxed it and its own magnetic order. Each cell's atoms are relaxed on a coarse k-mesh, and r²SCAN's change of stress on a fine one corrects for that, except in a magnetic or correlated insulator, or where a strain nearly closes r²SCAN's gap. The moduli are Hill's means at 0 K. The DFT code relaxes the crystal and each strained cell's atoms, and gives the stresses. Our own scripts combine them and fit the constants."}, "notes": ["Its times may leave out other runs that it had begun."], "structure": {"cell": {"a": 8.849, "c": 12.215}, "sites": [["Y", "4f", 0.1461, 0.1461, 0], ["Y", "4g", 0.2634, 0.7366, 0], ["Fe", "4c", 0, 0.5, 0], ["Fe", "4e", 0, 0, 0.3846], ["Fe", "8j", 0.1832, 0.1832, 0.2554], ["Fe", "8j", 0.4011, 0.4011, 0.2994], ["Fe", "16k", 0.0351, 0.6389, 0.1764], ["Fe", "16k", 0.065, 0.7271, 0.3713], ["B", "4f", 0.3744, 0.3744, 0]], "relaxed_in": "PBE0", "starting_structure": "a measured one from the Crystallography Open Database"}, "notes_on_the_results": {"notes": ["The electrons did not reach self-consistency."]}, "run_times": {"this_calculation": ["r²SCAN relaxation in a fixed cell for the elastic constants, 3 runs (68 atoms, 100 k-points, spin-polarised): from 36 min to 2.1 h (both of those: 6 steps) on 16 vCPUs, summing to 3.9 h.", "r²SCAN relaxation in a fixed cell for the elastic constants, 2 runs (68 atoms, 100 k-points, spin-polarised): 59 min (7 steps) and 75 min (8 steps) on 32 vCPUs (Intel Xeon).", "PBE0 relaxation in a fixed cell for the elastic constants, with its SCF unconverged, 3 runs (68 atoms, 4 k-points, spin-polarised): 20 to 39 min each on 32 vCPUs, summing to 87 min.", "Together these used 181 vCPU-hours."]}}